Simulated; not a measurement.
{"formula": "Rb2CeCuF8", "space_group": "P-1", "property": "Bader charges", "method": {"name": "r²SCAN+U (U = 3 eV on Cu), with Bader's analysis of the density", "program": "our DFT code", "known_error": "In our tests on over 100 crystals, our DFT code's and VASP's mean charges of an element differed by 0.01 e in the median, and by about 0.3 e at most, in perchlorates, where our DFT code's match a calculation with all the electrons."}, "notes": ["Sites are numbered by element in the order of the structure's list, and are given only where an element's atoms differ by 0.05 e or more.", "A Bader charge is not an oxidation state: in a salt it's usually smaller, and in an alloy it also counts how the atoms share the space.", "Our own script averages the atoms' charges, and gives any maximum of the density on a bond between two like atoms of a non-metal or metalloid to those atoms.", "The remaining notes are on the crystal's structure and ground state.", "In our tests on five chlorides and bromides, the gap in r²SCAN with a U was up to 1.5 eV too narrow. We have tested no fluoride, whose gap may be several eV too narrow.", "r²SCAN+U can choose the wrong magnetic order, or give one to a crystal that really has none."], "caution": "The crystal's structure or ground state is in some doubt; see the notes after the results.", "structure": {"cell": {"a": 4.045, "b": 6.998, "c": 7.757, "alpha": 78.21, "beta": 67.46, "gamma": 78.73}, "sites": [["Rb", "2i", 0.4833, 0.4437, 0.2701], ["Ce", "1a", 0, 0, 0], ["Cu", "1b", 0, 0, 0.5], ["F", "2i", -0.2294, 0.0077, 0.3164], ["F", "2i", -0.0305, 0.3109, 0.903], ["F", "2i", 0.1263, 0.7316, 0.5012], ["F", "2i", 0.6136, 0.8712, 0.8984]], "relaxed_in": "r²SCAN+U (U = 3 eV on Cu)", "starting_structure": "a calculated one from the Alexandria database"}, "values": {"mean_charges_e": {"Rb": 0.92, "Ce": 2.66, "Cu": 1.41, "F": -0.74}, "charges_of_unlike_sites_e": {"F1": -0.72, "F2": -0.71, "F3": -0.77, "F4": -0.74}, "mean_basin_volumes_Å3": {"Rb": 25.0, "Ce": 14.9, "Cu": 10.7, "F": 15.1}}, "ground_state": {"method": "r²SCAN+U", "program": "our DFT code", "energy_above_hull_meV_per_atom": 53, "magnetic_order": "ferromagnetic", "kind_of_order_is_decided_in_this_method": false}, "notes_on_the_results": {"notes": ["The remaining notes are on the crystal's structure and ground state.", "The crystal's relaxation moved far from the starting structure.", "The magnetic order is undecided, since the lowest states are too close to rank with confidence."]}, "run_times": {"this_property": ["Our DFT code, r²SCAN+U single point with Bader charges (12 atoms, 216 k-points, spin-polarised): 28 s on 16 vCPUs (AMD EPYC)."]}}